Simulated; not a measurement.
{"formula": "RbAs4O6F", "space_group": "P6/mmm", "property": "effective masses", "method": {"name": "r²SCAN+rVV10 without spin–orbit coupling or phonons, as the bare bands' conductivity masses, averaged over each edge's carriers at 300 K", "program": "The DFT code and BoltzTraP2 26.3.1", "known_error": "We have no test on bands as narrow as its holes', whose masses depend strongly on the functional, and whose real carriers often hop as small polarons, while in our tests the electrons' masses of 12 semiconductors were 8% off HSE06's."}, "notes": ["A carrier's mass is the harmonic mean over directions.", "The distance to the next band is the least at one k-point, among the states within 0.1 eV of the edge.", "Coordinates of k are in the reciprocal axes of the conventional cell.", "The remaining notes are on the crystal's structure and ground state.", "The gap in r²SCAN+rVV10 is typically 20 to 30% too narrow, by our tests."], "caution": "Some of these results are doubtful; see the notes after them.", "values": {"electron_mass_mₑ": 1.6, "electron_masses_by_direction_mₑ": {"in the ab plane": 1.3, "along c": 3.0}, "electron_density_of_states_mass_mₑ": 2.5, "effective_density_of_conduction_states_at_300_K_per_cm3": 1e+20, "conduction_bottom_at": "K", "distance_to_the_next_conduction_band_eV": 0.9, "hole_mass_mₑ": 3.6, "hole_masses_by_direction_mₑ": {"in the ab plane": 4.7, "along c": 2.4}, "hole_density_of_states_mass_mₑ": 10, "effective_density_of_valence_states_at_300_K_per_cm3": 8.3e+20, "valence_top_at": "near k = (0.08, 0.04, 0)", "distance_to_the_next_valence_band_eV": 0.03}, "structure": {"cell": {"a": 5.219, "c": 8.889}, "sites": [["Rb", "1a", 0, 0, 0], ["As", "4h", "1/3", "2/3", 0.302], ["O", "6i", 0.5, 0, 0.1919], ["F", "1b", 0, 0, 0.5]], "relaxed_in": "r²SCAN+rVV10", "starting_structure": "a calculated one from the Open Quantum Materials Database"}, "ground_state": {"method": "r²SCAN+rVV10", "program": "dft", "energy_above_hull_meV_per_atom": 62, "magnetic_order": "none"}, "notes_on_the_results": {"notes": ["HSE06 puts the valence top near k = (0.25, 0, 0), so the holes' masses may differ from these."]}, "run_times": {"this_property": ["r²SCAN+rVV10 single point with band energies, 2 runs (12 atoms, 75 k-points): 7 s (bands at 1 k-point) and 12 s (bands at 30 k-points) on 4 vCPUs (Intel Xeon).", "r²SCAN+rVV10 single point with band energies, 4 runs (12 atoms, 75 k-points): from 11 s (bands at 179 k-points) to 17 s (bands at 320 k-points) on 16 vCPUs (Intel Xeon), summing to 51 s.", "BoltzTraP2, band interpolation and Boltzmann transport (12 atoms, 6 bands, 254 irreducible k-points): 4 s on 4 vCPUs (AMD EPYC).", "Together these used 15 vCPU-minutes."]}}